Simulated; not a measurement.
{"formula": "C16H16CuN2O10", "space_group": "P-1", "property": "Bader charges", "method": {"name": "r²SCAN+rVV10, with Bader's analysis of the density", "program": "our DFT code", "known_error": "In our tests on over 100 crystals, our DFT code's and VASP's mean charges of an element differed by 0.01 e in the median, and by about 0.3 e at most, in perchlorates, where our DFT code's match a calculation with all the electrons."}, "notes": ["Sites are numbered by element in the order of the structure's list, and are given only where an element's atoms differ by 0.05 e or more.", "A Bader charge is not an oxidation state: in a salt it's usually smaller, and in an alloy it also counts how the atoms share the space.", "Our own script averages the atoms' charges, and gives any maximum of the density on a bond between two like atoms of a non-metal or metalloid to those atoms.", "The remaining notes are on the crystal's structure and ground state.", "Without a U, the gap in r²SCAN+rVV10 of a compound with moments on an open d shell can be several times too narrow.", "r²SCAN+rVV10 can choose the wrong magnetic order, or give one to a crystal that really has none."], "caution": "The crystal's structure or ground state is in some doubt; see the notes after the results.", "values": {"mean_charges_e": {"N": 0.3, "H": 0.15, "Cu": 1.3, "C": 0.31, "O": -0.92}, "charges_of_unlike_sites_e": {"H1": 0.05, "H2": 0.02, "H3": 0.02, "H4": 0.13, "H5": 0.62, "H6": 0.13, "H7": 0.12, "H8": 0.09, "C1": 0.29, "C2": -0.01, "C3": 0.0, "C4": 0.81, "C5": 0.49, "C6": 0.9, "C7": 0.0, "C8": -0.02, "O1": -0.51, "O2": -1.19, "O3": -1.2, "O4": -0.53, "O5": -1.17}, "mean_basin_volumes_Å3": {"N": 6.7, "H": 5.7, "Cu": 9.0, "C": 9.4, "O": 15.3}}, "structure": {"cell": {"a": 5.086, "b": 7.134, "c": 11.856, "alpha": 94.19, "beta": 92.04, "gamma": 100.44}, "sites": [["N", "2i", 0.0349, 0.723, 0.5391], ["H", "2i", 0.0084, 0.5398, 0.9063], ["H", "2i", 0.2491, 0.6988, 0.8375], ["H", "2i", 0.3507, 0.5217, 0.919], ["H", "2i", 0.3262, 0.9683, 0.416], ["H", "2i", 0.427, 0.7953, 0.033], ["H", "2i", 0.4217, 0.4227, 0.5807], ["H", "2i", 0.431, 0.157, 0.273], ["H", "2i", 0.4557, 0.6523, 0.2266], ["Cu", "1a", 0, 0, 0], ["C", "2i", 0.0375, 0.2329, 0.5725], ["C", "2i", 0.0722, 0.9425, 0.2648], ["C", "2i", 0.1379, 0.8981, 0.3737], ["C", "2i", 0.1774, 0.1496, 0.7924], ["C", "2i", 0.212, 0.6213, 0.9134], ["C", "2i", 0.2595, 0.0863, 0.217], ["C", "2i", 0.2864, 0.3214, 0.6248], ["C", "2i", 0.3541, 0.2801, 0.7317], ["O", "2i", 0.134, 0.3786, 0.4087], ["O", "2i", 0.2373, 0.7485, 0.0134], ["O", "2i", 0.246, 0.1168, 0.8932], ["O", "2i", 0.263, 0.7896, 0.5795], ["O", "2i", 0.2464, 0.1388, 0.1197]], "relaxed_in": "r²SCAN+rVV10", "starting_structure": "a measured one from the Crystallography Open Database"}, "ground_state": {"method": "r²SCAN+rVV10", "program": "our DFT code", "energy_above_hull_meV_per_atom": 378, "magnetic_order": "ferromagnetic", "kind_of_order_is_decided_in_this_method": false}, "notes_on_the_results": {"notes": ["The remaining notes are on the crystal's structure and ground state.", "Its volume ends 8% smaller than in the measured structure from which it began. The calculation leaves out thermal and zero-point expansion.", "The magnetic order is undecided, since the lowest states are too close to rank with confidence."]}, "run_times": {"this_property": ["Our DFT code, r²SCAN+rVV10 single point with Bader charges (45 atoms, 120 k-points, spin-polarised): 2.2 min on 16 vCPUs (AMD EPYC)."]}}